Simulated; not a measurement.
{"formula": "DyPdAs", "space_group": "Pnma", "property": "electric field gradients and quadrupole couplings", "method": {"name": "r²SCAN", "program": "our DFT code", "known_error": "In our tests on 74 crystals, 83 quadrupole couplings of various elements lay typically 10% from the measured ones, and within 25% four times in five, though small ones can be far off."}, "notes": ["The gradients are for atoms at rest. Vzz is the tensor's principal value of largest size. A coupling is the size of eQVzz/h, for the isotope's tabulated quadrupole moment Q (Stone, IAEA, INDC(NDS)-0833, 2021).", "In our tests on five metals of lanthanides with 4f in the core, each relaxed in both codes, our DFT code's and VASP's gradients at atoms other than the lanthanide and Pt differed by up to a quarter, and small ones and their asymmetries by more.", "Any hyperfine field from the 4f moments of Dy is left out.", "The remaining notes are on the crystal's structure and ground state.", "Dy is calculated as trivalent, with its 4f electrons held in the core, so their moment and levels are left out. Its PAW file is pslibrary's, regenerated with an added f projector that was set by agreement with VASP."], "caution": "Some of these results are doubtful; see the notes after them.", "values": {"sites": {"Dy": {"Vzz_1e21_V_per_m2": null}, "Pd": {"Vzz_1e21_V_per_m2": null}, "As": {"Vzz_1e21_V_per_m2": 11.5, "asymmetry": 0.34, "Vzz_axis": "at 18° to its shortest bond (to Pd)", "isotope": "75As", "quadrupole_coupling_size_MHz": 86.5, "highest_NQR_line_MHz": 44.1}}}, "structure": {"cell": {"a": 7.052, "b": 4.112, "c": 7.898}, "sites": [["Dy", "4c", 0.0311, 0.25, 0.1932], ["Pd", "4c", 0.1432, 0.25, 0.5632], ["As", "4c", 0.2472, 0.25, 0.8805]], "relaxed_in": "r²SCAN", "starting_structure": "a calculated one from the Materials Project"}, "ground_state": {"method": "r²SCAN", "program": "our DFT code", "energy_above_hull_meV_per_atom": 0, "magnetic_order_without_4f_moments": "none"}, "notes_on_the_results": {"notes": ["In 10²¹ V/m², Vzz comes out as +4.06 (asymmetry 0.73) at Dy. That isn't given as a value, since the 4f electrons are frozen as a round shell, which leaves out their own gradient.", "In 10²¹ V/m², Vzz comes out as +1.25 (asymmetry 0.92) at Pd. That isn't given as a value, since it's what is left of large parts that cancel, on which our codes have disagreed.", "By Löwdin's projections, As's p orbital along the axis of Vzz holds 1.24 electrons, and the two across it 1.34 each on average. These counts move charge from anions to cations, so they compare only between sites with like neighbours, and to about 0.03 electron. In our tests an imbalance of under 0.2 electron followed the gradient poorly.", "Where the asymmetry is near 1, Vzz's sign and axis say little.", "The remaining notes are on the crystal's structure and ground state.", "The ground state's bands, in r²SCAN, touch or overlap only slightly, and that functional can close a real gap."]}, "run_times": {"this_property": ["Our DFT code, r²SCAN single point with electric field gradients, 2 runs (12 atoms): 13 s (400 k-points) and 20 s (840 k-points) on 16 vCPUs (AMD EPYC).", "Our DFT code, r²SCAN single point (12 atoms, 400 k-points): 18 s on 16 vCPUs (AMD EPYC).", "Together these used 14 vCPU-minutes."]}}